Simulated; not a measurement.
{"formula": "Li2GaBS4", "space_group": "I-4", "property": "effective masses", "method": {"name": "r²SCAN without spin–orbit coupling or phonons, as the bare bands' conductivity masses, averaged over each edge's carriers at 300 K", "program": "The DFT code and BoltzTraP2 26.3.1", "known_error": "In our tests against HSE06 with spin–orbit coupling, r²SCAN's mean masses were 8% off for the electrons of 12 semiconductors and 13% off for the holes of nine, which were mostly too light."}, "notes": ["A carrier's mass is the harmonic mean over directions.", "The distance to the next band is the least at one k-point, among the states within 0.1 eV of the edge.", "The remaining notes are on the crystal's structure and ground state.", "The gap in r²SCAN is typically 20 to 30% too narrow, by our tests."], "structure": {"cell": {"a": 5.475, "c": 9.297}, "sites": [["Li", "2a", 0, 0, 0], ["Li", "2c", 0, 0.5, 0.25], ["Ga", "2b", 0, 0, 0.5], ["B", "2d", 0, 0.5, 0.75], ["S", "8g", 0.2021, 0.283, 0.6356]], "relaxed_in": "r²SCAN", "starting_structure": "a calculated one from the Alexandria database"}, "values": {"electron_mass_mₑ": 0.47, "electron_masses_by_direction_mₑ": {"in the ab plane": 0.51, "along c": 0.41}, "electron_density_of_states_mass_mₑ": 0.47, "effective_density_of_conduction_states_at_300_K_per_cm3": 8e+18, "conduction_bottom_at": "Γ", "distance_to_the_next_conduction_band_eV": 0.79, "hole_mass_mₑ": 0.78, "hole_masses_by_direction_mₑ": {"in the ab plane": 0.95, "along c": 0.57}, "hole_density_of_states_mass_mₑ": 0.73, "effective_density_of_valence_states_at_300_K_per_cm3": 1.6e+19, "valence_top_at": "Γ", "distance_to_the_next_valence_band_eV": 0.26}, "ground_state": {"method": "r²SCAN", "program": "dft", "energy_above_hull_meV_per_atom": 16, "magnetic_order": "none"}, "run_times": {"this_property": ["r²SCAN single point with band energies, 2 runs (8 atoms, 75 k-points): 5 s (bands at 67 k-points) and 5 s (bands at 24 k-points) on 4 vCPUs (AMD EPYC).", "r²SCAN single point with band energies, 4 runs (8 atoms, 75 k-points): from 8 s (bands at 286 k-points) to 9 s (bands at 263 k-points) on 16 vCPUs, summing to 33 s.", "BoltzTraP2, band interpolation and Boltzmann transport (8 atoms, 4 bands, 612 irreducible k-points): 27 s on 4 vCPUs (AMD EPYC).", "Together these used 11 vCPU-minutes."]}}